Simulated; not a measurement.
{"formula": "Pd3Au12Zn", "space_group": "P4/mmm", "property": "Mössbauer parameters", "of": {"nucleus": "197Au"}, "method": {"name": "r²SCAN", "program": "dft", "known_error": "Those of linear gold(I) were 11 to 38% too small, and those of square-planar gold(III) up to 1.9 mm/s off, most of all where the measured one is near zero."}, "notes": ["Spin–orbit coupling is left out, which can move the gradients at and beside Au. In our tests it moved some heavy elements' by next to nothing, and Bi's in Bi₂Se₃ by over half."], "caution": "Some of these results are doubtful; see the notes after them.", "values": {"sites": {"Au1": {"isomer_shift_mm_per_s": null, "quadrupole_splitting_mm_per_s": 0.31, "Vzz_1e21_V_per_m2": 2.94, "asymmetry": 0, "Vzz_axis": "along c"}, "Au2": {"isomer_shift_mm_per_s": null, "quadrupole_splitting_mm_per_s": -0.9, "Vzz_1e21_V_per_m2": -8.46, "asymmetry": 0, "Vzz_axis": "along c"}, "Au3": {"isomer_shift_mm_per_s": null, "quadrupole_splitting_mm_per_s": 0.41, "Vzz_1e21_V_per_m2": 3.84, "asymmetry": 0, "Vzz_axis": "along c"}, "Au4": {"isomer_shift_mm_per_s": null, "quadrupole_splitting_mm_per_s": 0.32, "Vzz_1e21_V_per_m2": 2.99, "asymmetry": 0.02, "Vzz_axis": "at right angles to c"}, "Au5": {"isomer_shift_mm_per_s": null, "quadrupole_splitting_mm_per_s": -0.33, "Vzz_1e21_V_per_m2": -3.09, "asymmetry": 0.06, "Vzz_axis": "at right angles to c"}}}, "structure": {"cell": {"a": 4.086, "c": 16.071}, "sites": [["Pd", "1a", 0, 0, 0], ["Pd", "2g", 0, 0, 0.2512], ["Au", "1c", 0.5, 0.5, 0], ["Au", "1d", 0.5, 0.5, 0.5], ["Au", "2h", 0.5, 0.5, 0.2508], ["Au", "4i", 0, 0.5, 0.1255], ["Au", "4i", 0, 0.5, 0.377], ["Zn", "1b", 0, 0, 0.5]], "relaxed_in": "r²SCAN", "starting_structure": "a calculated one from the Alexandria database"}, "ground_state": {"method": "r²SCAN", "program": "dft", "energy_above_hull_meV_per_atom": 27, "magnetic_order": "none"}, "notes_on_the_results": {"notes": ["The parameters are for atoms at rest. Velocities are for the γ ray of 77.3 keV. The splitting has the sign of eQVzz, for the ground level's tabulated quadrupole moment Q of +547 mb (Stone, IAEA, INDC(NDS)-0833, 2021). A site's number counts its element's sites in the structure's order.", "At Au1 the isomer shift comes out as −0.35 mm/s.", "At Au1, a coarser mesh of k-points changes the quadrupole splitting by 0.02 mm/s.", "At Au2 the isomer shift comes out as +0.27 mm/s.", "At Au2, a coarser mesh of k-points changes the quadrupole splitting by 0.11 mm/s.", "At Au3 the isomer shift comes out as −0.37 mm/s.", "At Au4 the isomer shift comes out as −0.32 mm/s.", "At Au5 the isomer shift comes out as −0.05 mm/s.", "By Löwdin's projections in the DFT code, Au2's d orbitals hold 9.78 electrons, and dxy + dx²−y² − (dxz + dyz)/2 − dz² is +0.01, with z along the axis of Vzz; Au3's d orbitals hold 9.76 electrons, and dxy + dx²−y² − (dxz + dyz)/2 − dz² is +0.01, with z along the axis of Vzz; Au5's d orbitals hold 9.77 electrons, and dxy + dx²−y² − (dxz + dyz)/2 − dz² is +0.01, with z along the axis of Vzz. These counts move charge from anions to cations, so they compare only between sites with like neighbours, and to about 0.03 electron. A positive imbalance makes Vzz more positive, but uneven p orbitals, which aren't counted, often outweigh it.", "The isomer shift is against a source in Pt, from the density at the nucleus by a straight line that is fitted to the measured shifts of 12 sites. It misses those by nearly a fifth of their range, so the shift isn't given as a value."]}, "run_times": {"this_property": ["r²SCAN single point with electric field gradients (16 atoms, 676 k-points): 52 s on 4 vCPUs (Intel Xeon).", "r²SCAN single point with electric field gradients on a coarser k-mesh as a check (16 atoms, 324 k-points): 1.8 min on 4 vCPUs (Intel Xeon).", "r²SCAN single point (16 atoms, 768 k-points): 21 s on 16 vCPUs (AMD EPYC).", "Together these used 16 vCPU-minutes."]}}